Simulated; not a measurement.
{"defect": "a vacancy of N", "passivant": "H", "place": "1.0 Å into the Al₀.₂₅Ga₀.₇₅N from interface 1, the Ga face, (0001), of GaN under Al₀.₂₅Ga₀.₇₅N", "stack": "Al₀.₂₅Ga₀.₇₅N on GaN(0001)", "series": ["the passivants of one N vacancy (at N161, a vacancy of N) in a stack of Al₀.₂₅Ga₀.₇₅N on GaN(0001), by the passivant"], "model": "The clean cell has 320 atoms and is 12.7 × 11.0 Å in the plane. It repeats 13 Å of GaN and 13 Å of Al₀.₂₅Ga₀.₇₅N, with no vacuum. The cell is a coherent (0001) superlattice of 13 Å of GaN and 13 Å of Al₀.₂₅Ga₀.₇₅N, with GaN's r²SCAN lattice constant in the plane (a = 3.184 Å). The Al₀.₂₅Ga₀.₇₅N is stretched by 0.7%. An alloy is ordered, so that each site's four neighbours have their sublattice's mean composition, and its band edges differ somewhat from a random one's. The stack has no carriers to screen its interfaces' polarisation charges, so each layer has a field, and there is no electron gas. It was built from the ideal lattices, and r²SCAN relaxed its atoms and its period.", "method": "Plane-wave PAW DFT in our DFT code, with waves that fade out about a cutoff of 510 eV and end at 561, the one k-point (¼, ¼, ¼) and 0.01 eV of Gaussian smearing. The meta-GGA r²SCAN and the screened hybrid HSE06 each relaxed all the atoms, at a fixed lattice. The learned potential PET-MAD, which knows no charge, relaxed 86 starts of the bare defect and 40 with the passivant, and proposed their forms. Rough neutral single points, and then the relaxed states' orbitals, suggested which charges could be stable with the Fermi level between about -0.2 and 3.5 eV on HSE06's scale below. No charge past ±4 was tried, nor past ±2 in a cell that differs from the clean one only by an O atom or an added H. r²SCAN relaxed the likeliest forms, and any that were built by rule, with the charge +3, +2, +1, 0, −1, −2, −3 or −4 when bare and +4, +2, +1, 0, −1, −2, −3 or −4 with the passivant. In each charge that the bare defect or the passivated one held, it also relaxed any new form among the lowest two that another learned potential found from those forms and 32 or more distortions. For the bare and the passivated defect that search had two rounds, whose starts and forms are counted together, repeats included. The second had more and other distortions, and handed up to twice as many forms to r²SCAN. Since the first binding energies suggested that the two cells had settled differently, each was then also started from the other's stable states, with the passivant taken out or put in as ions. HSE06 relaxed the lowest of them, and further starts. Each charge's lowest state was then solved again with a free spin and a search for lower electronic states. A charge counts only if it stays at the defect, and its periodic images are removed by this study's own solution of Komsa and Pasquarello's model for layered dielectrics. The single points are only of the charges that HSE06 holds. So small a cell can't show a shallow level. A layer's band edges are calculated apart, in the same functional on a k-mesh, and lined up by the potential at its inner atoms. They are the bulk material's, and lack a thin layer's confinement, though a monolayer's are those of the lone sheet. A crystal's have r²SCAN's shift from spin–orbit coupling, which nothing else has, and a glass's lie in the tails of its bands. No energy has vibrations or temperature.", "known_errors": "Against 10 measured activation energies of H₂'s reaction with dangling bonds and of the H's loss, with zero-point terms, HSE06 was 0.35 eV off on average (16% of their size). That missed our marks, but beat predicting no change between like cases. The others' mean misses were: HISS 0.36 eV (17%), r²SCAN 0.39 eV (18%). At the Si and Ge of a channel, its barriers counted from H₂ in the gas were on average 0.33 eV too low (21%), and its energies to free an H atom 0.48 eV too high (18%). Some of the measured barriers count from H₂ dissolved in the oxide, which could move that first error by 0.1 eV (6%) either way. Those are all in Si, SiGe, SiC or SiO₂, and no other material's, passivant's or step's energy was checked. r²SCAN's anharmonic X–H stretches were on average 2.6% from 12 measured ones, some of them on free surfaces. That failed our check, as it did no better between like cases than predicting no change. Against 10 measured levels of dangling bonds at Si and SiC under SiO₂, HSE06 was 0.58 eV off on average (28% of the gap). That failed our check, as it did no better between like cases than predicting no change. On Si its +1/0 levels were on average 0.31 eV too low (28%), and its 0/−1 levels 0.13 eV too high (12%). On SiC those of a C adatom over a second-layer C, which may not be the measured centre, were 2.01 eV too high (62%). Against 46 measured levels of main-group defects in bulk crystals, placed in the middle of such stacks' channels, HSE06 gave a value for 43, and was 0.13 eV off on average (7% of the gap). That missed our marks, but beat predicting no change between like cases. Against 24 measured levels of transition metals placed likewise, HSE06 was 0.18 eV off on average (13% of the gap). That passed our check. Against 7 measured valence offsets of heterojunctions, HSE06 was 0.12 eV off on average (23% of their size). That missed our marks, but beat predicting no change between like cases. HSE06's isotropic hyperfine couplings were a median of 22% from 9 measured ones. That missed our marks, but beat predicting no change between like cases. A 4×4 k-mesh moved r²SCAN's formation energies of seven defects by up to 0.03 eV (about 1%) in a stack on Si that is 12 Å wide, and a Si vacancy's by 0.18 eV (about 5%) in one of 11 Å. The search for forms had one round unless the method says two, and it can miss a lower one, above all in a glass. After one round, a harder search put some charge over 0.1 eV lower in r²SCAN in 18 of 70 random defects, by 0.55 eV on average (19% of those formation energies) and up to 1.3. After two, a third round did so in 8 of 50 others, by 0.47 eV on average (23% of those formation energies) and up to 1.0. A state with fewer than two unpaired electrons had our DFT code's light search for lower electronic states, and its standard one lowered none of 180 such states. In 139 defects, VASP's r²SCAN levels on the same structures differed by 0.02 eV on average (0.8% of the first layer's HSE06 gap). In 73 cases drawn at random, a wider search from another seed found a passivated form over 0.1 eV lower in r²SCAN for 21, by up to 3.44 eV (74% of its binding energy). In 69 cases, VASP's r²SCAN binding energy on the same structures differed by 0.03 eV on average (0.5%).", "notes": ["In HSE06's charge +4 the passivant has left the vacancy's neighbours, and bonds only to N141. That charge's energies and levels are those of the open vacancy with the passivant beside it.", "In HSE06's charge +3 the passivant has left the vacancy's neighbours, and bonds only to N141. That charge's energies and levels are those of the open vacancy with the passivant beside it.", "In HSE06's charge +2 the passivant is beyond a covalent bond's length from every atom of the stack.", "The lone interstitial: In HSE06's charge +1 it brings the new bonds N166–Ga214, Ga214–H321 and N230–H321. In HSE06's charge −1 it brings the new bonds Al210–H321, Ga214–H321 and Ga218–H321.", "With the passivant: In charge +4 it lies 0.3 Å into the GaN from interface 1, the Ga face, (0001), of GaN under Al₀.₂₅Ga₀.₇₅N.", "With the passivant: In charge +3 it lies 0.3 Å into the GaN from interface 1, the Ga face, (0001), of GaN under Al₀.₂₅Ga₀.₇₅N.", "With the passivant: At a level outside the gap of GaN, one of the two charges would in time give its carrier to those bands. It stays at the defect here, since this thin cell's gap is wider or its own atoms hold it."], "conventions": "Edges, levels and orbitals count from each functional's own valence edge of GaN, where that layer comes nearest to the bare defect, though a lone interstitial inside that layer counts from the edge at its own place. A built-in field makes that edge vary with depth, which moves any energy that changes the charge. A binding energy is what it takes to remove the passivant, and a reaction energy is negative where passivation gives energy off. An energy at an edge or at mid-gap has the Fermi level there in GaN, and each defect in its lowest held charge. Atoms keep their numbers in the clean stack, added ones follow those, and z runs across the layers. Each near atom is at its periodic image nearest the defect, so a bond may cross the cell's edge. An IAO charge is an atom's charge in our DFT code's intrinsic atomic orbitals.", "band_edges_eV": {"HSE06": {"GaN": {"valence": 0.0, "conduction": 3.21}, "Al₀.₂₅Ga₀.₇₅N": {"valence": -0.21, "conduction": 3.51}}, "HISS": {"GaN": {"valence": 0.0, "conduction": 4.06}, "Al₀.₂₅Ga₀.₇₅N": {"valence": -0.23, "conduction": 4.36}}, "TASK": {"GaN": {"valence": 0.0, "conduction": 3.11}, "Al₀.₂₅Ga₀.₇₅N": {"valence": -0.21, "conduction": 3.46}}, "r²SCAN": {"GaN": {"valence": 0.0, "conduction": 2.36}, "Al₀.₂₅Ga₀.₇₅N": {"valence": -0.2, "conduction": 2.69}}, "G₀W₀ from HSE06, in the bulk crystal, on HSE06's scale, with no like correction to the defect's levels": {"known_error": "G₀W₀'s edges aren't shown to be better than the hybrids'. It has no vertex terms or vibrations, its gap of Si is 1.41 eV, or 26% over the 1.12 measured at room temperature, and a start from r²SCAN made seven crystals' gaps 6 to 15% narrower.", "GaN": {"valence": -0.8, "conduction": 3.11}, "Al₀.₂₅Ga₀.₇₅N": {"valence": -1.04, "conduction": 3.44}}}, "binding_energy_eV": {"against a free H atom": {"with both in charge +3": {"HSE06": 1.76, "HISS": 1.75}, "with both in charge +2": {"HSE06": 3.31, "HISS": 3.43, "r²SCAN": 3.35}, "with both in charge +1": {"HSE06": 1.16, "HISS": 1.26, "r²SCAN": 1.34}, "with both in charge 0": {"HSE06": 2.17, "HISS": 2.31, "r²SCAN": 2.24}, "at the valence edge": {"HSE06": 2.79, "HISS": 2.8, "r²SCAN": 3.26}, "at mid-gap": {"HSE06": 2.13, "HISS": 2.28, "r²SCAN": 2.08}, "at the conduction edge": {"HSE06": 2.16, "HISS": 1.96, "r²SCAN": 2.13}}, "against interstitial H, as found at one place 5.0 Å into the Al₀.₂₅Ga₀.₇₅N": {"at the valence edge, where HSE06 gives that the charge +1": {"HSE06": -0.16, "r²SCAN": 0.85}, "at mid-gap, where HSE06 gives that the charge +1": {"HSE06": 0.78, "r²SCAN": 0.85}, "at the conduction edge, where HSE06 gives that the charge −1": {"HSE06": 1.64, "r²SCAN": 1.8}}}, "reaction_energy_at_mid-gap_eV": {"exchanging atoms with H₂ molecules": {"HSE06": 0.14, "HISS": -0.01, "r²SCAN": 0.26}}, "effect on the gap of GaN": {"bare, it has a deep level in the gap; with the passivant, it has a deep level in the gap": ["HSE06", "TASK"], "bare, it has a deep level in the gap; with the passivant, it has a deep level in the gap, but in charge +4 the passivant has left the vacancy": ["HISS"], "bare, it has the charge +1 across the gap, as a fixed charge or an ionised donor; with the passivant, it has a deep level in the gap": ["r²SCAN"]}, "lowest_held_charges_as_the_Fermi_level_rises_through_that_gap": {"bare": {"HSE06": ["+3", "+1", "0", "−1"], "HISS": ["+3", "+1", "0", "−1"], "TASK": ["+1", "0", "−1"], "r²SCAN": ["+1"]}, "passivated": {"HSE06": ["+2", "0"], "HISS": ["+4", "+2", "0"], "TASK": ["+2", "0"], "r²SCAN": ["+2", "0"]}}, "charge_transition_levels_eV": {"bare": {"+3/+2, which are never the lowest together in HSE06": {"HSE06": 0.52, "HISS": 0.94, "TASK": 0.08, "r²SCAN": -0.06}, "+3/+1": {"HSE06": 0.47, "HISS": 0.91, "TASK": 0.0, "r²SCAN": -0.08}, "+2/+1, which are never the lowest together in HSE06": {"HSE06": 0.42, "HISS": 0.87, "TASK": -0.09, "r²SCAN": -0.09}, "+1/0": {"HSE06": 3.14, "HISS": 3.65, "TASK": 2.73, "r²SCAN": 2.47}, "0/−1": {"HSE06": 3.2, "HISS": 3.7, "TASK": 2.77, "r²SCAN": 2.63}}, "passivated": {"+4/+3, which are never the lowest together in HSE06": {"HSE06": 0.63, "HISS": 1.05, "TASK": 0.2}, "+4/+2": {"HSE06": -0.2, "HISS": 0.16, "TASK": -0.81}, "+3/+2, which are never the lowest together in HSE06": {"HSE06": -1.04, "HISS": -0.74, "TASK": -1.83}, "+2/+1, which are never the lowest together in HSE06": {"HSE06": 2.57, "HISS": 3.05, "TASK": 2.19, "r²SCAN": 1.92}, "+2/0": {"HSE06": 2.35, "HISS": 2.82, "TASK": 1.93, "r²SCAN": 1.75}, "+1/0, which are never the lowest together in HSE06": {"HSE06": 2.13, "HISS": 2.6, "TASK": 1.68, "r²SCAN": 1.57}}}, "agreement_of_the_functionals": {"spread_of_the_binding_energy_at_mid-gap": "0.20 eV, or 9% of HSE06's binding energy", "all_give_the_reaction_with_the_elements_one_sign": false}, "bare_at_mid-gap_in_HSE06": [{"charge": "+1", "net_spin_moment_mu_B": 0, "atoms": [{"atom": "Ga189", "bonds_angstrom": {"N205": 1.934, "N168": 1.937, "N170": 1.937}, "bond_angles_degrees": [109.7, 109.8, 113.1], "iao_charge": 0.69, "iao_charge_in_the_clean_stack": 0.85}, {"atom": "Ga185", "bonds_angstrom": {"N201": 1.935, "N165": 1.937, "N174": 1.937}, "bond_angles_degrees": [109.7, 109.7, 113.0], "iao_charge": 0.69, "iao_charge_in_the_clean_stack": 0.85}, {"atom": "Ga181", "bonds_angstrom": {"N197": 1.934, "N169": 1.936, "N176": 1.936}, "bond_angles_degrees": [109.8, 109.8, 113.2], "iao_charge": 0.69, "iao_charge_in_the_clean_stack": 0.85}, {"atom": "Ga145", "bonds_angstrom": {"N141": 1.921, "N137": 1.921, "N133": 1.922}, "bond_angles_degrees": [111.5, 111.5, 111.5], "iao_charge": 0.71, "iao_charge_in_the_clean_stack": 0.85}], "distances_across_the_defect_angstrom": {"Ga185–Ga145": 3.21, "Ga189–Ga145": 3.22, "Ga189–Ga185": 3.22, "Ga185–Ga181": 3.22, "Ga181–Ga145": 3.22, "Ga189–Ga181": 3.22}, "largest_move_of_a_host_atom_angstrom": {"within 5 Å": 0.03, "beyond": 0.01}, "localised_orbitals": [{"eV": -0.18, "spin": "both", "filling": 1.0, "share_on_the_near_atoms": 0.71, "largest_shares": {"Ga185": 0.1, "Ga181": 0.1, "Ga189": 0.1, "Ga145": 0.09}}, {"eV": 3.6, "spin": "both", "filling": 0.0, "share_on_the_near_atoms": 0.49, "largest_shares": {"Ga181": 0.15, "Ga185": 0.08, "Ga189": 0.04, "Ga145": 0.04}}, {"eV": 3.69, "spin": "both", "filling": 0.0, "share_on_the_near_atoms": 0.69, "largest_shares": {"Ga145": 0.22, "Ga185": 0.08, "Ga189": 0.07, "N133": 0.05}}, {"eV": 3.74, "spin": "both", "filling": 0.0, "share_on_the_near_atoms": 0.76, "largest_shares": {"Ga189": 0.22, "Ga185": 0.14, "Ga181": 0.07, "N168": 0.06}}], "included_correction_for_periodic_images_eV": 0.1}], "passivated_in_HSE06": [{"charge": "+4", "net_spin_moment_mu_B": 0, "atoms": [{"atom": "H321", "bonds_angstrom": {"N141": 1.02}, "iao_charge": 0.27}, {"atom": "Ga125", "bonds_angstrom": {"N106": 1.861, "N104": 1.862, "N97": 1.899}, "bond_angles_degrees": [119.0, 119.1, 121.6], "iao_charge": 0.9, "iao_charge_in_the_clean_stack": 0.85}, {"atom": "N141", "bonds_angstrom": {"H321": 1.02, "Ga145": 1.918, "Ga152": 1.986, "Ga154": 1.987}, "bond_angles_degrees": [89.9, 92.0, 92.1, 114.3, 122.7, 122.8], "iao_charge": -0.81, "iao_charge_in_the_clean_stack": -0.85}], "new_bonds_angstrom": {"N97–Ga145": 2.16, "N141–H321": 1.02}, "broken_bonds_angstrom": {"Ga125–N141": 2.86}, "largest_move_of_a_host_atom_angstrom": {"within 5 Å": 0.86, "beyond": 0.14}, "localised_orbitals": [{"eV": 1.4, "spin": "both", "filling": 0.0, "share_on_the_near_atoms": 0.4, "largest_shares": {"Ga181": 0.15, "Ga185": 0.15, "H321": 0.13, "Ga189": 0.11}}], "included_correction_for_periodic_images_eV": 1.28}, {"charge": "+3", "net_spin_moment_mu_B": 1, "atoms": [{"atom": "H321", "bonds_angstrom": {"N141": 1.029}, "iao_charge": 0.27}, {"atom": "Ga125", "bonds_angstrom": {"N106": 1.863, "N104": 1.864, "N97": 1.9}, "bond_angles_degrees": [118.6, 118.7, 120.6], "iao_charge": 0.91, "iao_charge_in_the_clean_stack": 0.85}, {"atom": "N141", "bonds_angstrom": {"H321": 1.029, "Ga145": 1.923, "Ga152": 1.994, "Ga154": 1.995}, "bond_angles_degrees": [85.0, 90.1, 90.1, 114.2, 122.7, 122.8], "iao_charge": -0.82, "iao_charge_in_the_clean_stack": -0.85}], "new_bonds_angstrom": {"N97–Ga145": 2.29, "N141–H321": 1.03}, "broken_bonds_angstrom": {"Ga125–N141": 2.7}, "largest_move_of_a_host_atom_angstrom": {"within 5 Å": 0.79, "beyond": 0.09}, "hirshfeld_spins": {"Ga181": 0.17, "Ga185": 0.17, "Ga189": 0.15, "N197": 0.04}, "hyperfine_couplings_MHz": [{"atom": "Ga185", "isotope": "Ga-69", "isotropic": 126.0, "principal_values": [91.4, 91.5, 195.1]}, {"atom": "Ga181", "isotope": "Ga-69", "isotropic": 123.6, "principal_values": [89.3, 89.4, 192.2]}, {"atom": "Ga189", "isotope": "Ga-69", "isotropic": 79.8, "principal_values": [47.6, 47.7, 144.1]}, {"atom": "H321", "isotope": "H-1", "isotropic": -7.0, "principal_values": [-14.6, -13.5, 7.2]}], "localised_orbitals": [{"eV": -0.1, "spin": "up", "filling": 1.0, "share_on_the_near_atoms": 0.62, "largest_shares": {"Ga181": 0.15, "Ga185": 0.15, "Ga189": 0.11, "H321": 0.08}}, {"eV": 1.31, "spin": "down", "filling": 0.0, "share_on_the_near_atoms": 0.66, "largest_shares": {"Ga181": 0.16, "Ga185": 0.16, "Ga189": 0.12, "H321": 0.09}}], "included_correction_for_periodic_images_eV": 0.73}, {"charge": "+2", "net_spin_moment_mu_B": 0, "atoms": [{"atom": "H321", "bonds_angstrom": {}, "iao_charge": -0.17}], "largest_move_of_a_host_atom_angstrom": {"within 5 Å": 0.36, "beyond": 0.07}, "included_correction_for_periodic_images_eV": 0.37, "near_atoms_angstrom": {"H321": [-0.83, 0.48, -0.53], "Ga185": [-0.83, -1.52, 0.05], "Ga181": [0.93, 1.5, 0.05], "N165": [0.79, -2.24, -0.65], "N201": [-0.83, -1.31, 1.93], "N169": [2.35, 0.45, -0.65], "N197": [0.73, 1.39, 1.93], "Al209": [-0.83, 0.49, 2.55], "Al177": [2.37, -1.36, -0.02], "Ga189": [-2.57, 1.49, 0.05], "Ga145": [-0.83, 0.49, -2.96], "N193": [2.36, -1.35, 1.86], "N205": [-2.38, 1.39, 1.93], "N174": [-2.44, -2.24, -0.65], "N176": [0.73, 3.26, -0.65], "Ga149": [0.79, -2.28, -2.62], "Ga153": [2.37, 0.48, -2.62]}}, {"charge": "+1", "net_spin_moment_mu_B": 1, "atoms": [{"atom": "H321", "bonds_angstrom": {"Ga181": 1.773, "Ga145": 1.787}, "bond_angles_degrees": [139.6], "iao_charge": -0.14}], "new_bonds_angstrom": {"Ga145–H321": 1.79, "Ga181–H321": 1.77}, "largest_move_of_a_host_atom_angstrom": {"within 5 Å": 0.2, "beyond": 0.05}, "hirshfeld_spins": {"Ga185": 0.22, "Ga189": 0.21, "H321": 0.06, "N201": 0.06}, "hyperfine_couplings_MHz": [{"atom": "Ga185", "isotope": "Ga-69", "isotropic": 788.6, "principal_values": [729.7, 733.5, 902.4]}, {"atom": "Ga189", "isotope": "Ga-69", "isotropic": 715.3, "principal_values": [659.9, 663.7, 822.2]}, {"atom": "H321", "isotope": "H-1", "isotropic": 118.3, "principal_values": [110.0, 113.3, 131.4]}, {"atom": "N201", "isotope": "N-14", "isotropic": 19.7, "principal_values": [16.7, 16.8, 25.6]}], "localised_orbitals": [{"eV": 1.52, "spin": "up", "filling": 1.0, "share_on_the_near_atoms": 0.62, "largest_shares": {"Ga185": 0.19, "Ga189": 0.18, "H321": 0.15, "N201": 0.06}}, {"eV": 3.03, "spin": "down", "filling": 0.0, "share_on_the_near_atoms": 0.61, "largest_shares": {"Ga185": 0.18, "Ga189": 0.17, "H321": 0.14, "N201": 0.05}}], "included_correction_for_periodic_images_eV": 0.1}, {"charge": "0", "net_spin_moment_mu_B": 0, "atoms": [{"atom": "H321", "bonds_angstrom": {"Ga185": 1.675, "Ga181": 1.682}, "bond_angles_degrees": [170.8], "iao_charge": -0.18}], "new_bonds_angstrom": {"Ga145–Ga189": 2.7, "Ga181–H321": 1.68, "Ga185–H321": 1.67}, "largest_move_of_a_host_atom_angstrom": {"within 5 Å": 0.25, "beyond": 0.06}, "localised_orbitals": [{"eV": 1.29, "spin": "both", "filling": 1.0, "share_on_the_near_atoms": 0.62, "largest_shares": {"Ga145": 0.19, "Ga189": 0.19, "H321": 0.12, "N141": 0.08}}], "included_correction_for_periodic_images_eV": 0.0}], "hydrogen's_vibrations_in_r²SCAN": {"charge": "+2", "harmonic_modes_of_its_H_with_all_other_atoms_held_per_cm": [657, 672, 724], "their_zero_point_energy_eV": {"H": 0.127, "D": 0.09}}, "higher_forms_with_the_passivant": {"charge +4": {"HSE06": [{"eV_higher": 0.36, "net_spin_moment_mu_B": 0, "new_bonds_angstrom": {"N197–H321": 1.02}, "broken_bonds_angstrom": {"N197–Ga217": 2.77}}, {"eV_higher": 0.47, "net_spin_moment_mu_B": 0, "new_bonds_angstrom": {"N201–H321": 1.02}}]}, "charge +2": {"r²SCAN": [{"eV_higher": 0.94, "net_spin_moment_mu_B": 0, "new_bonds_angstrom": {"Ga145–Ga189": 2.62, "N205–H321": 1.01}, "broken_bonds_angstrom": {"Ga189–N205": 2.88}}, {"eV_higher": 1.13, "net_spin_moment_mu_B": 0, "new_bonds_angstrom": {"N169–H321": 1.01, "Ga181–Ga189": 2.62, "Ga181–H321": 1.93}, "broken_bonds_angstrom": {"N169–Ga181": 2.86}}, {"eV_higher": 1.25, "net_spin_moment_mu_B": 0, "new_bonds_angstrom": {"N201–H321": 1.02, "Ga222–H321": 1.89}, "broken_bonds_angstrom": {"N201–Ga222": 2.76}}, {"eV_higher": 1.53, "net_spin_moment_mu_B": 0, "new_bonds_angstrom": {"N141–H321": 1.03}}]}, "charge +1": {"r²SCAN": [{"eV_higher": 0.7, "net_spin_moment_mu_B": 1, "new_bonds_angstrom": {"N165–H321": 1.02, "Ga185–Ga189": 2.49}, "broken_bonds_angstrom": {"N165–Ga185": 2.96}}, {"eV_higher": 0.85, "net_spin_moment_mu_B": 1, "new_bonds_angstrom": {"N137–H321": 1.01, "Ga145–Ga181": 2.67, "Ga145–Ga189": 2.68, "Ga145–H321": 1.95}, "broken_bonds_angstrom": {"N137–Ga145": 2.87}}]}, "charge 0": {"r²SCAN": [{"eV_higher": 0.03, "net_spin_moment_mu_B": 0, "new_bonds_angstrom": {"Ga145–H321": 1.67, "Ga181–H321": 1.69, "Ga185–Ga189": 2.7}}, {"eV_higher": 0.95, "net_spin_moment_mu_B": 0, "new_bonds_angstrom": {"Ga145–Ga181": 2.82, "N168–H321": 1.02, "Ga185–Ga189": 2.36}, "broken_bonds_angstrom": {"N168–Ga189": 3.05}}, {"eV_higher": 1.12, "net_spin_moment_mu_B": 0, "new_bonds_angstrom": {"Ga145–Ga181": 2.37, "Ga185–Ga189": 2.75, "N197–H321": 1.01}, "broken_bonds_angstrom": {"Ga181–N197": 3.01}}, {"eV_higher": 1.46, "net_spin_moment_mu_B": 0, "new_bonds_angstrom": {"N137–H321": 1.02, "Ga145–Ga181": 2.49, "Ga145–Ga189": 2.81, "Ga185–Ga189": 2.7}, "broken_bonds_angstrom": {"N137–Ga145": 2.92}}]}}, "charges_tried_and_not_held_with_the_passivant": {"r²SCAN": {"−3": "an electron lay in the stack's own empty states, wholly or in part", "−4": "an electron lay in the stack's own empty states, wholly or in part"}}, "run_times": ["r²SCAN relaxation in our DFT code, 33 runs (319 to 321 atoms): 90 to 463 s each on 16 vCPUs (AMD EPYC, Intel Xeon).", "search of the defect's forms with the learned potential PET-MAD, 6 runs (319 to 321 atoms): 202 to 612 s each on 16 vCPUs (AMD EPYC, Intel Xeon).", "r²SCAN single point with a search for lower states in our DFT code, 9 runs (319 to 321 atoms): 112 to 233 s each on 32 vCPUs (AMD EPYC, Intel Xeon).", "r²SCAN rough single points on the proposed forms in our DFT code, 14 runs (319 to 321 atoms): 75 to 356 s each on 16 vCPUs (AMD EPYC, Intel Xeon).", "r²SCAN relaxation in our DFT code, 17 runs (319 to 321 atoms): 126 to 360 s each on 32 vCPUs (AMD EPYC, Intel Xeon).", "relaxations with a learned potential, and not DFT, 24 runs (319 to 321 atoms): 6 to 17 s each on one shared H100.", "HSE06 relaxation in our DFT code, 6 runs (319 to 320 atoms): 226 to 597 s each on 32 vCPUs (AMD EPYC, Intel Xeon).", "HSE06 single point with a search for lower states in our DFT code, 9 runs (319 to 321 atoms): 47 to 61 s each on one H200.", "HSE06 relaxation in our DFT code, 7 runs (319 to 321 atoms): 16 to 36 s each on one H200.", "r²SCAN relaxation in our DFT code, 47 runs (319 to 320 atoms): 11 to 43 s each on one H100.", "r²SCAN single point with a search for lower states in our DFT code, 4 runs (320 atoms): 14 to 31 s each on one H100.", "HSE06 relaxation in our DFT code, 9 runs (320 atoms): 18 to 45 s each on one H100.", "HSE06 single point with a search for lower states in our DFT code, 5 runs (320 atoms): 54 to 89 s each on one H100.", "HISS single point with a search for lower states in our DFT code, 6 runs (319 to 320 atoms): 61 to 87 s each on one H200.", "TASK single point with a search for lower states in our DFT code, 6 runs (319 to 320 atoms): 136 to 503 s each on 32 vCPUs (AMD EPYC, Intel Xeon).", "HISS single point with a search for lower states in our DFT code, 5 runs (320 atoms): 67 to 99 s each on one H100.", "TASK single point with a search for lower states in our DFT code, 5 runs (320 atoms): 16 to 23 s each on one H100.", "r²SCAN displacements of hydrogen in our DFT code (320 atoms): 531 s on 16 vCPUs (AMD EPYC 9755)."]}